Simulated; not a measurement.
{"formula": "GdRhTe", "space_group": "F-43m", "property": "Bader charges", "method": {"name": "r²SCAN, with Bader's analysis of the density", "program": "our DFT code", "known_error": "In our tests on over 100 crystals, our DFT code's and VASP's mean charges of an element differed by 0.01 e in the median, and by about 0.3 e at most, in perchlorates, where our DFT code's match a calculation with all the electrons."}, "notes": ["A Bader charge is not an oxidation state: in a salt it's usually smaller, and in an alloy it also counts how the atoms share the space.", "Our own script averages the atoms' charges, and gives any maximum of the density on a bond between two like atoms of a non-metal or metalloid to those atoms.", "The values leave out spin–orbit coupling.", "The remaining notes are on the crystal's structure and ground state.", "r²SCAN can choose the wrong magnetic order, or give one to a crystal that really has none."], "caution": "The crystal's structure or ground state is in some doubt; see the notes after the results.", "values": {"mean_charges_e": {"Gd": 1.53, "Rh": -0.89, "Te": -0.64}, "mean_basin_volumes_Å3": {"Gd": 17.8, "Rh": 21.5, "Te": 30.7}}, "structure": {"cell": {"a": 6.544}, "sites": [["Gd", "4a", 0, 0, 0], ["Rh", "4c", 0.25, 0.25, 0.25], ["Te", "4b", 0.5, 0.5, 0.5]], "relaxed_in": "r²SCAN", "starting_structure": "a calculated one from the Open Quantum Materials Database"}, "ground_state": {"method": "r²SCAN", "program": "our DFT code", "energy_above_hull_meV_per_atom": 0, "magnetic_order": "ferromagnetic"}, "notes_on_the_results": {"notes": ["The remaining notes are on the crystal's structure and ground state.", "In r²SCAN, a gap as narrow as this crystal's is often half the real one, or less."]}, "run_times": {"this_property": ["Our DFT code, r²SCAN single point with Bader charges (3 atoms, 8×8×8 k-mesh, spin-polarised): 38 s on 4 vCPUs (Intel Xeon)."]}}